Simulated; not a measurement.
{"material": "amorphous Al₄₇Y₂₇Si₂₆ oxynitride with 31% N", "family": "silicate glasses and oxynitrides", "design": {"base": "Al", "second": "Y", "second_percent": 27, "third": "Si", "third_percent": 26, "fourth": null, "fourth_percent": 0, "nitrogen": 31}, "nominal_atomic_percent": {"Al": 19.49, "N": 18.14, "O": 40.38, "Si": 10.78, "Y": 11.2}, "method": "One cell of this glass, which learned potentials quenched from the melt and DFT then relaxed. One cell's values scatter about the glass's. Springs kept the hot anions from pairing. So fast a quench leaves more disorder than a real glass has, and the composition may really crystallise or unmix. VASP then calculated the cells in r²SCAN+rVV10 at one k-point, without spin. A cell counts as relaxed if no force is over 0.15 eV/Å. A learned potential proposes how the ions follow a strain or a field, and directions in which it slides are pinned. That can leave one cell's modulus a fifth too high. The moduli are Voigt's averages, an upper bound. Neighbours are counted within 1.32 times the cation's usual distance to its three nearest anions, and their means are over the cations. The mean bond length averages each kind of bond's median. The formation energy is from the elements' crystals and molecules, whose runs had their own cutoff and k-meshes, with no correction. The electrons' responses are plain r²SCAN's. The spectrum is of independent electrons on a finer mesh, with the empty bands raised by HSE06's shift. Tauc's line is fitted where α is 30,000 to 200,000 per cm, and no gap is given where it ends well below the cells' lowest transitions. The index is at 633 nm, from ε∞ in a finite field, with that spectrum's dispersion.", "check_against_measurements": {"summary": "Against measurements on dense films and bulk glasses of oxides and oxynitrides, this method's mean error, and its root-mean-square error in a change, were: density 1% low and 5% (45 cases); Young's modulus 18% low and 21% (29 cases); index 1% high and 3% (34 cases); dielectric constant κ 3% low and 37% (76 cases); Tauc gap 13% low and 23% (31 cases, and 1 with no value). Over amorphous materials of all sorts, they were 1% high and 2% for 50 bond lengths, and 1% high and 13% for 53 coordination numbers. No formation energy or thermal conductivity was compared.", "properties": {"density": {"bar": "met", "least_change_taken_as_resolved": "12%"}, "Young's modulus": {"bar": "missed, with an error in a change of 21% (23% among films), against a bar of 11% and 64% for predicting no change", "least_change_taken_as_resolved": "26%"}, "refractive index": {"bar": "missed, with an error in a change of 4.1% among films, against a bar of 3.5% and 19% for predicting no change", "least_change_taken_as_resolved": "7%"}, "dielectric constant κ": {"bar": "missed, with an error in a change of 37% (45% among films), against a bar of 15% and 90% for predicting no change", "least_change_taken_as_resolved": "45%"}, "Tauc gap": {"bar": "missed, with an error in a change of 23%, against a bar of 9% and 39% for predicting no change", "least_change_taken_as_resolved": "26%"}, "mean bond length": {"bar": "missed, with an error in a change of 2.7% among films, against a bar of 2% and 22% for predicting no change", "least_change_taken_as_resolved": "4%"}, "mean coordination number": {"bar": "missed, with an error in a change of 13% (15% among films), against a bar of 10% and 69% for predicting no change", "least_change_taken_as_resolved": "17%"}}}, "atoms_in_the_cell": {"Al": 20, "N": 19, "O": 40, "Si": 11, "Y": 11}, "density_g_per_cm3": 3.648, "youngs_modulus_gpa": 143.349, "mean_coordination": 4.69, "mean_bond_length_angstrom": 1.966, "formation_energy_ev_per_atom": -2.671, "bulk_modulus_gpa": 117.605, "shear_modulus_gpa": 55.268, "failures": [], "structure_from_the_learned_potential": {"cubic_cell_side_angstrom": 10.759, "positions_angstrom": {"Al": [[4.813, 9.21, 0.372], [1.497, 8.472, 10.458], [5.986, 2.189, 5.593], [10.037, 5.592, 6.399], [2.741, 3.559, 1.193], [9.124, 2.476, 5.686], [5.249, 1.43, 1.39], [2.257, 2.888, 8.504], [3.768, 3.718, 3.604], [2.059, 9.035, 2.763], [9.998, 0.014, 4.245], [7.065, 7.645, 2.118], [2.473, 4.762, 6.695], [6.782, 9.865, 5.577], [1.066, 1.337, 6.185], [5.84, 9.27, 8.328], [7.903, 10.479, 2.717], [3.017, 6.502, 4.584], [1.575, 9.301, 5.441], [10.23, 3.179, 10.334]], "N": [[2.254, 5.389, 0.503], [6.963, 4.085, 9.299], [7.187, 8.924, 7.106], [4.934, 5.931, 10.0], [4.124, 8.944, 7.72], [6.374, 6.281, 6.191], [4.471, 3.242, 1.821], [7.365, 6.777, 3.693], [2.356, 7.125, 9.126], [8.346, 8.916, 1.882], [1.222, 7.977, 1.5], [9.373, 4.866, 10.5], [10.597, 1.698, 4.884], [5.666, 8.819, 4.554], [7.527, 6.662, 8.81], [9.099, 7.152, 6.44], [6.197, 8.66, 10.036], [4.27, 0.201, 0.426], [10.502, 5.7, 2.255]], "O": [[10.608, 7.997, 9.623], [2.253, 0.114, 5.781], [3.187, 6.524, 6.519], [2.987, 1.385, 9.014], [5.222, 3.365, 4.523], [0.87, 5.219, 7.131], [8.715, 1.705, 7.28], [5.65, 2.752, 7.219], [0.214, 6.271, 4.929], [7.573, 2.446, 4.934], [0.915, 3.449, 9.445], [8.213, 10.208, 4.513], [2.236, 5.884, 3.069], [7.081, 6.562, 0.687], [5.506, 8.564, 1.937], [8.037, 4.33, 2.187], [9.379, 4.89, 7.983], [4.702, 6.305, 4.058], [6.067, 0.213, 2.681], [9.403, 1.828, 9.704], [9.03, 10.277, 8.895], [2.814, 4.576, 4.976], [0.289, 0.609, 7.653], [10.542, 9.405, 5.312], [3.519, 8.016, 0.329], [1.518, 8.492, 7.029], [2.093, 3.165, 2.882], [5.665, 0.495, 5.664], [5.737, 0.242, 8.499], [9.369, 4.239, 5.35], [6.571, 2.045, 0.424], [2.32, 8.166, 4.342], [0.881, 10.274, 3.269], [10.324, 3.183, 1.354], [9.356, 0.698, 2.634], [1.703, 10.23, 10.419], [3.567, 9.965, 2.919], [2.114, 1.93, 0.592], [3.285, 4.298, 8.204], [1.975, 2.706, 6.776]], "Si": [[5.101, 9.6, 3.173], [2.814, 0.656, 10.503], [7.53, 7.25, 7.065], [8.28, 5.089, 9.144], [2.913, 7.806, 7.632], [9.655, 0.924, 8.38], [3.379, 6.513, 10.379], [5.976, 7.124, 4.695], [6.289, 6.971, 10.031], [9.461, 4.664, 1.455], [1.326, 6.31, 1.783]], "Y": [[4.001, 0.37, 7.199], [8.644, 8.72, 10.48], [9.536, 7.59, 4.028], [6.954, 1.883, 8.984], [10.089, 8.861, 7.457], [0.581, 5.694, 9.229], [0.648, 1.44, 2.309], [5.408, 4.867, 7.863], [6.276, 4.223, 0.697], [0.603, 4.416, 4.039], [7.251, 4.573, 4.3]]}}, "structure_relaxed_by_dft": {"cubic_cell_side_angstrom": 10.755, "positions_angstrom": {"Al": [[4.812, 9.215, 0.374], [1.516, 8.473, 10.451], [5.98, 2.183, 5.592], [10.043, 5.583, 6.398], [2.742, 3.565, 1.192], [9.126, 2.475, 5.691], [5.237, 1.44, 1.4], [2.246, 2.885, 8.504], [3.768, 3.718, 3.603], [2.05, 9.025, 2.763], [9.992, 0.023, 4.239], [7.067, 7.645, 2.112], [2.467, 4.742, 6.694], [6.784, 9.858, 5.574], [1.071, 1.346, 6.187], [5.836, 9.268, 8.318], [7.899, 10.488, 2.706], [2.996, 6.488, 4.586], [1.57, 9.304, 5.435], [10.229, 3.177, 10.346]], "N": [[2.256, 5.386, 0.498], [6.957, 4.082, 9.28], [7.195, 8.921, 7.107], [4.935, 5.929, 9.998], [4.122, 8.942, 7.707], [6.369, 6.285, 6.19], [4.473, 3.248, 1.816], [7.359, 6.773, 3.688], [2.355, 7.123, 9.117], [8.341, 8.922, 1.867], [1.225, 7.968, 1.492], [9.359, 4.86, 10.502], [10.593, 1.7, 4.886], [5.668, 8.809, 4.554], [7.542, 6.671, 8.812], [9.097, 7.141, 6.427], [6.191, 8.657, 10.027], [4.264, 0.21, 0.432], [10.492, 5.713, 2.256]], "O": [[10.619, 7.991, 9.606], [2.255, 0.121, 5.783], [3.182, 6.511, 6.516], [2.983, 1.383, 9.006], [5.213, 3.353, 4.521], [0.875, 5.225, 7.139], [8.72, 1.712, 7.286], [5.622, 2.741, 7.217], [0.233, 6.257, 4.93], [7.571, 2.446, 4.951], [0.903, 3.445, 9.434], [8.21, 10.205, 4.502], [2.234, 5.867, 3.064], [7.089, 6.559, 0.683], [5.506, 8.556, 1.934], [8.032, 4.327, 2.199], [9.377, 4.889, 7.977], [4.686, 6.3, 4.056], [6.06, 0.21, 2.681], [9.399, 1.825, 9.721], [9.03, 10.272, 8.898], [2.81, 4.567, 4.975], [0.301, 0.623, 7.664], [10.533, 9.415, 5.316], [3.514, 8.028, 0.308], [1.513, 8.488, 7.018], [2.101, 3.149, 2.885], [5.661, 0.487, 5.66], [5.738, 0.24, 8.492], [9.37, 4.234, 5.348], [6.562, 2.04, 0.423], [2.301, 8.154, 4.34], [0.868, 10.258, 3.268], [10.328, 3.193, 1.373], [9.354, 0.707, 2.627], [1.691, 10.238, 10.426], [3.561, 9.947, 2.92], [2.11, 1.944, 0.586], [3.281, 4.292, 8.216], [1.968, 2.726, 6.772]], "Si": [[5.098, 9.589, 3.177], [2.813, 0.666, 10.502], [7.53, 7.247, 7.063], [8.275, 5.084, 9.137], [2.907, 7.801, 7.622], [9.657, 0.93, 8.392], [3.38, 6.511, 10.371], [5.967, 7.114, 4.687], [6.29, 6.972, 10.024], [9.455, 4.67, 1.461], [1.327, 6.306, 1.778]], "Y": [[4.005, 0.383, 7.194], [8.657, 8.69, 10.472], [9.551, 7.58, 4.022], [6.952, 1.873, 8.983], [10.081, 8.852, 7.45], [0.573, 5.697, 9.224], [0.657, 1.428, 2.292], [5.397, 4.871, 7.843], [6.284, 4.225, 0.691], [0.6, 4.398, 4.035], [7.25, 4.561, 4.3]]}}, "run_times": ["melt and quench on the learned potential PET-MAD-S 1.6 (with VASP's single points, to correct its pressure), 6 runs (99 to 101 atoms): 5,257 to 8,368 s each on 4 vCPUs (AMD EPYC).", "r²SCAN+rVV10 relaxation in VASP, 6 runs (99 to 101 atoms): 217 to 813 s each on 16 vCPUs (AMD EPYC, Intel Xeon).", "r²SCAN response to a field in VASP, 4 runs (99 to 101 atoms): 1,253 to 1,791 s each on 16 vCPUs (AMD EPYC).", "r²SCAN+rVV10 force constants in VASP, 4 runs (99 to 101 atoms): 368 to 793 s each on 16 vCPUs (AMD EPYC, Intel Xeon).", "r²SCAN+rVV10 elastic constants in VASP, 6 runs (99 to 101 atoms): 561 to 1,410 s each on 16 vCPUs (AMD EPYC, Intel Xeon).", "HSE06 levels in VASP, 4 runs (99 to 101 atoms): 121 to 255 s each on 16 vCPUs (AMD EPYC, Intel Xeon).", "r²SCAN optical spectrum in VASP, 4 runs (99 to 101 atoms): 521 to 1,066 s each on 16 vCPUs (AMD EPYC, Intel Xeon)."]}